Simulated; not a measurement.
{"formula": "Fe2V(PO4)3", "space_group": "C2/c", "property": "a calculation that gave no result", "of": {"calculation": "magnetocrystalline anisotropy", "settings": {"functional": "r2SCAN", "self-consistent": false}}, "method": {"name": "magnetocrystalline anisotropy, for the crystal as relaxed in r²SCAN+U (U = 2.5 eV on Fe and 1 eV on V)", "program": "dft"}, "notes": ["The remaining notes are on the crystal's structure and ground state.", "The crystal's structure is within 0.1 Å of space group R-3c.", "In our tests on oxides, the gap in r²SCAN with a U missed measured ones by 0.5 eV on average, and was about as often too wide as too narrow.", "r²SCAN+U can choose the wrong magnetic order, or give one to a crystal that really has none.", "With a U, an order of the d orbitals can distort a crystal far more than it really does."], "caution": "The crystal's structure or ground state is in some doubt; see the notes after the results.", "structure": {"cell": {"a": 14.229, "b": 8.574, "c": 8.395, "beta": 123.54}, "sites": [["Fe", "8f", 0.1046, 0.25, 0.1485], ["V", "4c", 0.25, 0.25, 0], ["P", "4e", 0, 0.548, 0.25], ["P", "8f", 0.1499, 0.1002, 0.5477], ["O", "8f", 0.0343, 0.1405, 0.5032], ["O", "8f", 0.0553, 0.4491, 0.1752], ["O", "8f", 0.0955, 0.3438, 0.9043], ["O", "8f", 0.165, 0.1576, 0.393], ["O", "8f", 0.1747, 0.079, 0.0621], ["O", "8f", 0.2341, 0.1702, 0.7491]], "relaxed_in": "r²SCAN+U (U = 2.5 eV on Fe and 1 eV on V)", "starting_structure": "a calculated one from the Materials Project"}, "ground_state": {"method": "r²SCAN+U", "program": "dft", "energy_above_hull_meV_per_atom": 37, "magnetic_order": "antiferromagnetic", "kind_of_order_is_decided_in_this_method": false}, "notes_on_the_results": {"notes": ["The anisotropy is not settled, since the spins' response to spin–orbit coupling comes out unstable. An unstable response may be the method's fault, or the calculated collinear order may be no minimum.", "The remaining notes are on the crystal's structure and ground state.", "The crystal's relaxation began in space group R-3c with 36 atoms in the primitive cell, and didn't keep that symmetry.", "The magnetic order is undecided, since the lowest states are too close to rank with confidence.", "The gap depends on the order: in r²SCAN+U and on the same k-points, another state, with a net moment of 2.0 μB per formula unit, has a gap that is 0.17 eV narrower."]}, "run_times": {"this_calculation": ["r²SCAN single point with force-theorem magnetic anisotropy, stopped by an error, 3 runs (36 atoms, 3×3×3 k-mesh, spin-polarised): 93 s to 2.5 min each on 16 vCPUs (AMD EPYC), summing to 5.6 min."]}}